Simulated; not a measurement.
{"formula": "Hg2OCl", "space_group": "C2/c", "property": "elastic stiffness", "method": {"name": "r²SCAN, from the stresses under strains of about 1% with the atoms relaxed, at 0 K", "program": "dft", "known_error": "In our tests of r²SCAN on semiconductors and insulators without moments, the bulk modulus was typically 6% from the measured one (167 crystals), and the shear modulus 4%, mostly too high (57)."}, "notes": ["The constants are the independent ones, in Voigt's notation, with x along a and y in the plane of a and b.", "The first three moduli are a polycrystal's, as Hill's means of Reuss's and Voigt's bounds, and they give the sound speeds and the Debye temperature. The hydrostatic bulk modulus is a single crystal's, in the limit of zero pressure. The minimum conductivity is Cahill's estimate of what vibrations alone would carry in the same solid fully disordered, at high temperature, and isn't the crystal's.", "An elastically stable crystal can still have unstable vibrations.", "The values leave out spin–orbit coupling.", "The remaining notes are on the crystal's structure and ground state.", "The gap in r²SCAN is typically 20 to 30% too narrow, by our tests."], "caution": "The crystal's structure or ground state is in some doubt; see the notes after the results.", "structure": {"cell": {"a": 12.034, "b": 5.957, "c": 9.612, "beta": 105.44}, "sites": [["Hg", "4c", 0.25, 0.25, 0], ["Hg", "4e", 0, 0.5907, 0.25], ["Hg", "8f", 0.0493, 0.1928, 0.3956], ["O", "8f", 0.0792, 0.1769, 0.9385], ["Cl", "8f", 0.1924, 0.2882, 0.6435]], "relaxed_in": "r²SCAN", "starting_structure": "a measured one from the Crystallography Open Database"}, "values": {"bulk_modulus_GPa": 54.8, "shear_modulus_GPa": 18.3, "young_modulus_GPa": 49.3, "poisson_ratio": 0.35, "elastically_stable": true, "elastic_constants_GPa": {"C11": 75.8, "C12": 37.2, "C13": 39.3, "C22": 96.7, "C23": 47.3, "C33": 80.4, "C44": 25.7, "C55": 18.2, "C66": 11.3, "C15": 3.2, "C25": 8.2, "C35": 0.3, "C46": 5.4}, "density_g_per_cm3": 9.05, "hydrostatic_bulk_modulus_GPa": 53.9, "bulk_modulus_bounds_GPa": [53.9, 55.6], "shear_modulus_bounds_GPa": [16.9, 19.6], "universal_anisotropy_index": 0.86, "bulk_over_shear_modulus": 3.0, "young_moduli_along_x_y_z_GPa": [53.6, 62.4, 49.2], "linear_compressibilities_along_x_y_z_per_TPa": [8.05, 4.76, 5.72], "longitudinal_sound_speed_km_per_s": 2.96, "transverse_sound_speed_km_per_s": 1.42, "mean_sound_speed_km_per_s": 1.6, "debye_temperature_K": 173, "minimum_lattice_thermal_conductivity_W_per_m_K": 0.43}, "measured": ["Measured: density 9.31 g/cm³ (terlinguaite, X-ray)."], "ground_state": {"method": "r²SCAN", "program": "dft", "energy_above_hull_meV_per_atom": 4, "magnetic_order": "none"}, "notes_on_the_results": {"notes": ["The remaining notes are on the crystal's structure and ground state.", "Only estimates put some other structures of this formula higher, so one may still be lower. They rest partly on a stored DFT result in the DFT code's r²SCAN+rVV10, shifted by a fit to the scale of the DFT code's r²SCAN, and partly on a structure that a learned potential relaxed, and DFT didn't."]}, "run_times": {"this_property": ["r²SCAN relaxation in a fixed cell for the elastic constants, 9 runs (16 atoms, 64 k-points): from 9 s (1 step) to 28 s (6 steps) on 16 vCPUs (AMD EPYC), summing to 3.1 min."]}}